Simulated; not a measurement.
{"material": "amorphous SiO₂/largely crystalline HfO₂ with an oxide layer of 50% Ga and 50% Gd", "family": "dipole layers between amorphous silica and largely crystalline hafnia", "design": {"dopant": "Ga", "codopant": "Gd", "share": 50}, "added_cations_1e14_per_cm2": {"Ga": 3.63, "Gd": 3.63}, "method": "Learned potentials made this structure. NEP89 quenched the two films, and PET-MAD relaxed them, and then, with every mass set to 25 u, melted the middle of the stack at 5000 K, held it at 3200 K for 4.5 ps, cooled it to 1400 K in 9 ps and then to 100 K, and relaxed it. r²SCAN in VASP at 420 eV (PAW, Γ point, dipole correction) then relaxed it for up to 12 steps, towards 0.12 eV/Å. Atoms tagged 0 stayed where the potentials put them, and those tagged 2 moved as one body. A threshold shift is the vacuum step of a blank, which is the same stack with a layer of HfO₂, less this stack's. The learned potential is poor for open 4f shells, so it melted Y in place of Gd, and only the DFT relaxation tells the two apart. There Gd is trivalent, with its 4f electrons held in the core, so their levels are left out of the gap. Our DFT code has no PAW file of Eu, Gd or Yb with 4f in the core, so VASP calculated these cells. The undoped ones are our DFT code's.", "check_against_measurements": "This method missed its check: for six elements, differences between mean shifts were 0.32 V off, where 0.25 was allowed and predicting no change gives 0.44. That supports a large change's direction, and not its size. The other quantities are unchecked. No measured shift was compared for Ga. Measured with Gd alone, in other stacks: about −0.35 V from a cap of unknown dose, though +0.11 V without the gate's silicon overlayer (Caraveo-Frescas et al., Applied Physics Letters, 2012).", "limits": "There is no silicon channel, gate metal or fixed charge, and the layer was put at the interface by hand. The potentials have no explicit long-range electrostatics. PET-MAD's energies favour large dipoles more than r²SCAN's do, so it probably exaggerates differences between layers. The slab's free faces can set its gap. The melt's height is fixed by an assumed volume for each oxide, which the added thickness mostly repeats.", "note": "This is one small glass. Its step scatters from glass to glass by 0.6 to 1.2 V, depending on the layer, so only the mean of many is a prediction. A state's shares are of its weight inside VASP's PAW spheres, and another division would give other shares.", "zero_of_the_shifts": "The blank only adds HfO₂ to HfO₂, which should shift nothing, yet its vacuum step lies 0.26 ± 0.05 V from that of the stack with no layer, for an unknown cause. So the zero of these shifts is unsure by about that much, and those from the blank were mostly more negative than the measured ones. This layer's mean shift is negative from the blank and positive from the stack with no layer, so the calculation doesn't show which way it moves a threshold.", "threshold_shift_of_all_cells_V": {"mean": -0.247, "standard_error": 0.072, "cells": 127, "mean_from_the_stack_with_no_layer": 0.017}, "r2SCAN": {"vacuum_step_hafnia_less_silica_eV": -2.209, "slab_gap_eV": 3.731, "highest_filled_state_shares": {"Si": 0.0, "O": 0.95, "Hf": 0.01, "Gd": 0.04, "Ga": 0.0}, "lowest_empty_state_shares": {"Si": 0.0, "O": 0.32, "Hf": 0.35, "Gd": 0.02, "Ga": 0.3}, "threshold_shift_V": 0.276, "largest_force_left_eV_per_angstrom": 0.407, "dopants": {"Ga": {"effective_coordination_number": 4.12, "oxygen_bond_angstrom": 1.882, "share_of_its_oxygens_on_Si": 0.19, "share_of_its_oxygens_on_Hf": 0.81}, "Gd": {"effective_coordination_number": 4.37, "oxygen_bond_angstrom": 2.227, "share_of_its_oxygens_on_Si": 0.69, "share_of_its_oxygens_on_Hf": 0.38}}, "Si_O_Si_bridges": 40, "oxygens_on_one_Si": 16, "O_O_bonds": 0}, "structure_from_the_learned_potentials": {"cell_angstrom": [10.5, 10.5, 29.0], "elements": "Si O O O O Si Si O O O Si O Si O O Si Si O Si Si O O O O O O O Si O O Si O O O O O O O Si O Si Si O O Si O Si O O O O Si O O O O Si O O O Si O O Si O O Si O O Si Si Si O Hf Hf O O O O O O O O Hf O Hf O O O O O Hf O Hf O Hf O O O O O Hf Hf O O Hf Hf O O O O O Hf Hf O O O O Hf Hf O O O O Hf Hf O O O O Hf Hf O O Hf Hf O Hf Hf O O O Hf O O Gd Ga O Gd Gd O O O Ga O Ga O O Gd O O Ga O O", "tags": "00000101101101110010101010110010110000110110010101101101111000011010010022122212111111222121212112212111221211122211112212211211122222211221221111111111111111111111", "positions_angstrom": [[2.89, 8.423, 5.831], [7.888, 6.806, 6.179], [8.286, 2.009, 7.158], [9.665, 8.575, 5.683], [4.387, 8.602, 5.256], [8.761, 3.0, 11.788], [6.776, 9.222, 8.713], [4.164, 3.51, 9.739], [0.389, 4.748, 12.796], [8.072, 8.752, 7.849], [10.455, 10.0, 12.422], [5.558, 5.882, 11.076], [1.938, 3.24, 6.898], [7.119, 10.439, 9.732], [6.093, 5.28, 15.42], [8.931, 5.515, 9.994], [1.843, 8.073, 8.372], [3.144, 2.26, 6.419], [6.947, 1.448, 16.443], [1.388, 6.0, 6.373], [5.896, 2.035, 10.61], [4.971, 0.527, 5.666], [2.113, 6.487, 11.848], [1.742, 9.541, 5.474], [6.32, 0.114, 15.816], [8.966, 5.626, 8.368], [8.126, 6.723, 10.705], [5.175, 6.611, 15.484], [0.643, 9.047, 7.831], [0.4, 2.81, 6.594], [0.343, 1.434, 10.216], [2.182, 4.626, 6.135], [6.484, 7.888, 12.434], [8.348, 4.166, 10.699], [7.006, 9.18, 5.421], [5.868, 2.868, 6.11], [1.496, 6.551, 7.904], [10.315, 5.756, 6.075], [2.003, 8.113, 11.542], [6.183, 8.065, 9.696], [8.16, 8.385, 6.254], [6.772, 0.777, 11.114], [8.108, 1.532, 11.615], [10.125, 0.452, 6.203], [8.85, 5.644, 6.744], [1.979, 1.694, 10.232], [0.329, 9.528, 6.293], [2.02, 8.239, 9.934], [4.987, 1.571, 8.17], [10.268, 2.653, 11.15], [0.019, 5.694, 10.355], [9.874, 1.693, 7.175], [10.47, 0.029, 10.889], [6.196, 2.734, 15.778], [2.157, 7.042, 5.396], [3.258, 8.836, 12.157], [6.551, 7.125, 10.971], [2.227, 4.207, 11.063], [9.034, 9.781, 13.175], [5.635, 9.435, 7.586], [4.702, 1.822, 6.577], [6.578, 3.609, 8.472], [3.113, 8.473, 7.448], [1.068, 5.265, 11.468], [8.384, 3.458, 13.327], [1.97, 3.516, 8.483], [2.607, 3.146, 9.89], [10.328, 1.296, 8.66], [8.047, 4.34, 6.28], [5.467, 2.697, 9.246], [7.188, 3.207, 7.002], [5.518, 9.542, 5.972], [3.531, 2.057, 21.917], [0.03, 0.587, 23.31], [7.813, 4.118, 15.225], [7.026, 2.057, 21.921], [5.276, 4.544, 23.686], [5.282, 6.985, 23.737], [1.779, 3.443, 20.16], [5.282, 9.794, 23.683], [8.71, 3.197, 19.961], [6.018, 8.099, 15.424], [8.648, 8.857, 20.202], [3.628, 9.778, 19.613], [1.419, 9.651, 16.259], [0.648, 5.16, 19.606], [0.028, 4.585, 21.729], [0.025, 7.308, 21.924], [0.036, 9.836, 21.725], [9.948, 8.451, 18.23], [1.783, 9.791, 23.68], [4.662, 6.366, 18.894], [3.528, 4.585, 21.731], [9.325, 2.37, 18.005], [0.028, 2.059, 21.923], [1.054, 4.801, 16.515], [8.399, 6.032, 14.401], [3.529, 7.306, 21.927], [8.776, 4.544, 23.685], [9.13, 5.919, 19.524], [7.033, 7.304, 21.918], [0.458, 7.986, 16.546], [7.444, 4.623, 19.319], [1.872, 0.287, 19.029], [1.783, 1.733, 23.733], [3.531, 0.587, 23.308], [2.416, 0.853, 17.067], [8.775, 6.989, 23.744], [5.303, 0.34, 19.874], [0.83, 6.323, 17.806], [5.269, 4.36, 19.431], [3.535, 9.831, 21.726], [7.029, 5.838, 23.313], [8.777, 3.174, 22.212], [2.814, 4.339, 15.906], [3.355, 1.283, 15.357], [7.988, 4.002, 17.467], [9.3, 0.701, 19.19], [7.028, 0.589, 23.312], [8.778, 8.424, 22.209], [6.762, 6.485, 18.766], [1.776, 4.541, 23.685], [8.783, 9.797, 23.677], [0.805, 6.457, 15.213], [4.178, 3.044, 15.318], [1.778, 8.422, 22.209], [7.118, 1.453, 18.064], [4.747, 8.083, 19.893], [0.49, 1.597, 16.905], [5.276, 1.737, 23.739], [5.278, 3.176, 22.211], [5.282, 8.422, 22.21], [1.772, 6.983, 23.739], [7.029, 9.834, 21.728], [0.024, 5.837, 23.315], [7.232, 10.495, 19.603], [0.235, 3.874, 18.179], [1.78, 3.175, 22.209], [3.526, 5.836, 23.316], [1.809, 8.538, 20.127], [8.777, 1.737, 23.739], [7.03, 4.582, 21.73], [0.185, 9.723, 19.624], [7.019, 9.084, 18.202], [4.016, 9.78, 17.571], [4.873, 9.15, 13.366], [3.393, 3.652, 19.221], [4.321, 3.546, 13.5], [4.084, 5.324, 12.44], [10.148, 0.338, 15.187], [4.269, 6.775, 14.158], [5.994, 0.041, 12.289], [4.495, 6.771, 16.97], [10.11, 5.524, 14.156], [2.823, 5.469, 19.07], [8.317, 7.57, 18.896], [0.593, 8.486, 12.237], [0.785, 0.434, 13.428], [7.982, 8.137, 14.068], [9.92, 4.18, 15.506], [9.399, 8.728, 15.63], [5.682, 9.277, 16.924], [8.504, 1.784, 15.998], [3.445, 2.452, 17.855]]}, "structure_after_r2SCAN": {"cell_angstrom": [10.5, 10.5, 29.0], "elements": "Si O O O O Si Si O O O Si O Si O O Si Si O Si Si O O O O O O O Si O O Si O O O O O O O Si O Si Si O O Si O Si O O O O Si O O O O Si O O O Si O O Si O O Si O O Si Si Si O Hf Hf O O O O O O O O Hf O Hf O O O O O Hf O Hf O Hf O O O O O Hf Hf O O Hf Hf O O O O O Hf Hf O O O O Hf Hf O O O O Hf Hf O O O O Hf Hf O O Hf Hf O Hf Hf O O O Hf O O Gd Ga O Gd Gd O O O Ga O Ga O O Gd O O Ga O O", "tags": "00000101101101110010101010110010110000110110010101101101111000011010010022122212111111222121212112212111221211122211112212211211122222211221221111111111111111111111", "positions_angstrom": [[2.89, 8.423, 5.831], [7.888, 6.806, 6.179], [8.286, 2.009, 7.158], [9.665, 8.575, 5.683], [4.387, 8.602, 5.256], [9.04, 2.846, 11.678], [6.776, 9.222, 8.713], [4.203, 3.518, 9.735], [0.33, 4.927, 12.527], [8.072, 8.752, 7.849], [10.956, 9.789, 12.235], [5.91, 5.856, 11.153], [1.938, 3.24, 6.898], [7.099, 10.499, 9.634], [6.656, 4.576, 15.351], [9.176, 5.446, 9.959], [1.843, 8.073, 8.372], [3.144, 2.26, 6.419], [8.098, 0.796, 16.116], [1.388, 6.0, 6.373], [5.97, 2.071, 10.609], [4.971, 0.527, 5.666], [2.483, 6.237, 11.587], [1.742, 9.541, 5.474], [7.609, -0.634, 15.517], [8.966, 5.626, 8.368], [8.451, 6.664, 10.746], [5.867, 6.026, 15.38], [0.643, 9.047, 7.831], [0.4, 2.81, 6.594], [0.522, 1.25, 10.12], [2.182, 4.626, 6.135], [6.972, 7.897, 12.479], [8.652, 4.06, 10.642], [7.006, 9.18, 5.421], [5.868, 2.868, 6.11], [1.496, 6.551, 7.904], [10.315, 5.756, 6.075], [2.413, 7.877, 11.459], [6.395, 8.046, 9.777], [8.16, 8.385, 6.254], [6.858, 0.796, 11.04], [8.267, 1.454, 11.444], [10.125, 0.452, 6.203], [8.85, 5.644, 6.744], [2.156, 1.498, 10.019], [0.329, 9.528, 6.293], [2.238, 8.224, 9.895], [4.987, 1.571, 8.17], [10.533, 2.413, 11.152], [0.308, 5.548, 10.09], [9.874, 1.693, 7.175], [10.717, -0.207, 10.724], [7.264, 2.03, 15.477], [2.157, 7.042, 5.396], [3.698, 8.458, 12.162], [6.884, 7.117, 11.028], [2.26, 3.887, 11.14], [9.662, 9.705, 13.202], [5.635, 9.435, 7.586], [4.702, 1.822, 6.577], [6.578, 3.609, 8.472], [3.113, 8.473, 7.448], [1.272, 5.164, 11.3], [8.802, 3.213, 13.25], [1.97, 3.516, 8.483], [2.668, 3.022, 9.829], [10.328, 1.296, 8.66], [8.047, 4.34, 6.28], [5.5, 2.685, 9.238], [7.188, 3.207, 7.002], [5.518, 9.542, 5.972], [4.747, 1.416, 21.554], [1.246, -0.055, 22.947], [8.573, 3.74, 15.133], [8.242, 1.415, 21.558], [6.492, 3.903, 23.324], [6.498, 6.344, 23.374], [2.933, 2.768, 19.79], [6.498, 9.152, 23.32], [9.874, 2.591, 19.648], [6.766, 7.452, 15.332], [9.886, 8.222, 19.853], [4.82, 9.229, 19.291], [2.649, 9.088, 15.905], [1.817, 4.524, 19.225], [1.244, 3.943, 21.367], [1.241, 6.667, 21.561], [1.252, 9.194, 21.362], [11.159, 7.875, 17.846], [2.999, 9.149, 23.318], [5.761, 5.764, 18.747], [4.744, 3.944, 21.368], [10.428, 1.764, 17.718], [1.245, 1.418, 21.56], [1.96, 4.154, 16.074], [8.962, 5.744, 14.636], [4.745, 6.664, 21.564], [9.993, 3.903, 23.322], [10.287, 5.321, 19.17], [8.249, 6.662, 21.555], [1.708, 7.392, 16.203], [8.569, 4.035, 19.076], [3.058, -0.291, 18.694], [2.999, 1.091, 23.37], [4.748, -0.055, 22.945], [3.564, 0.328, 16.759], [9.991, 6.347, 23.382], [6.511, -0.26, 19.569], [2.005, 5.66, 17.42], [6.406, 3.733, 19.198], [4.751, 9.189, 21.363], [8.245, 5.197, 22.951], [9.993, 2.533, 21.849], [3.627, 3.511, 15.428], [4.55, 0.614, 14.984], [8.981, 3.345, 17.249], [10.483, 0.087, 18.878], [8.244, -0.053, 22.949], [9.994, 7.783, 21.846], [7.859, 5.853, 18.471], [2.992, 3.899, 23.322], [9.999, 9.156, 23.314], [1.842, 5.859, 14.857], [5.263, 2.508, 14.957], [2.994, 7.78, 21.846], [8.229, 0.752, 17.746], [5.967, 7.544, 19.6], [1.66, 1.049, 16.613], [6.493, 1.096, 23.377], [6.494, 2.535, 21.849], [6.498, 7.781, 21.848], [2.989, 6.342, 23.376], [8.245, 9.193, 21.366], [1.24, 5.195, 22.952], [8.435, 9.876, 19.285], [1.304, 3.275, 17.817], [2.996, 2.533, 21.847], [4.742, 5.195, 22.954], [3.018, 7.952, 19.77], [9.993, 1.096, 23.376], [8.246, 3.94, 21.367], [1.38, 9.103, 19.265], [8.22, 8.446, 17.91], [5.162, 9.29, 17.274], [5.211, 9.135, 13.43], [4.549, 3.053, 18.886], [5.272, 3.134, 13.201], [4.464, 4.928, 12.319], [11.228, -0.256, 14.964], [4.855, 6.19, 14.159], [6.15, 0.031, 12.232], [5.304, 6.169, 16.913], [10.693, 5.426, 14.192], [3.93, 4.881, 18.913], [9.474, 6.948, 18.534], [0.983, 8.231, 12.147], [1.531, 0.159, 13.051], [8.62, 7.938, 13.986], [10.684, 3.788, 15.224], [10.651, 8.02, 15.203], [6.798, 8.669, 16.73], [9.661, 1.145, 15.792], [4.65, 1.911, 17.457]]}, "run_times": ["melt and quench of 2 cells with the learned potential PET-MAD, 64 runs (164 atoms): 2,057 to 6,006 s each on 4 vCPUs (AMD EPYC, Intel Xeon).", "r²SCAN relaxation in VASP, 128 runs (164 atoms): 803 to 10,857 s each on 16 vCPUs (AMD EPYC, Intel Xeon).", "HSE06 single point in VASP, 4 runs (164 atoms): 1,574 to 2,315 s each on 16 vCPUs (AMD EPYC, Intel Xeon)."]}